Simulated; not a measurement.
{"formula": "C11H13CuNO6", "space_group": "P2_1", "property": "magnetic ground state among collinear orders", "method": {"name": "r²SCAN+rVV10", "program": "dft", "known_error": "On insulators without a U in our tests, it told rightly whether a magnet has a net moment or is an antiferromagnet in 124 of 135, missed measured ordered moments by 0.4 μB on average, and gave an order to 9 of 22 that really have none. Its competing phases and elements may have used one too. Put on one zero, their energies agreed within 0.13 meV per atom in nine of ten, but about one magnetic run in fifty ended in another state."}, "notes": ["The moments are spins alone, and a site's is that within a sphere whose radius is about 0.4 of its atom's shortest bond.", "A label such as O1 counts that element's sites, in the structure's order.", "r²SCAN binds monovalent Cu in oxides too weakly against divalent Cu and the metal, by about 0.1 eV for each Cu atom in our test against measurement. So it makes Cu₂O unstable against CuO and Cu, though the real one is stable.", "Without a U, the gap in r²SCAN+rVV10 of a compound with moments on an open d shell can be several times too narrow."], "caution": "Some of these results are doubtful; see the notes after them.", "structure": {"cell": {"a": 5.82, "b": 8.686, "c": 11.716, "beta": 93.78}, "sites": [["N", "2a", 0.1979, 0.0026, 0.259], ["H", "2a", -0.0054, 0.3767, 0.8695], ["H", "2a", 0.0069, 0.1378, 0.7734], ["H", "2a", 0.0049, 0.421, 0.3711], ["H", "2a", 0.0771, 0.6119, 0.0172], ["H", "2a", 0.2818, 0.7041, 0.2483], ["H", "2a", 0.2727, 0.0728, 0.0933], ["H", "2a", 0.3554, 0.2014, 0.2057], ["H", "2a", 0.3574, 0.9503, 0.2665], ["H", "2a", 0.325, 0.9896, 0.7332], ["H", "2a", 0.4337, 0.7679, 0.0604], ["H", "2a", 0.4473, 0.4571, 0.0813], ["H", "2a", 0.4993, 0.2208, 0.4876], ["H", "2a", 0.4312, 0.5771, 0.5806], ["Cu", "2a", 0.118, 0.0729, 0.4122], ["C", "2a", 0.0275, 0.8836, 0.2238], ["C", "2a", -0.0003, 0.7146, 0.8536], ["C", "2a", 0.0912, 0.7128, 0.398], ["C", "2a", 0.1038, 0.7241, 0.2692], ["C", "2a", 0.0712, 0.8221, 0.7739], ["C", "2a", 0.1332, 0.6955, 0.9557], ["C", "2a", 0.2178, 0.1255, 0.1719], ["C", "2a", 0.2045, 0.4222, 0.7301], ["C", "2a", 0.2711, 0.9086, 0.7968], ["C", "2a", 0.3315, 0.7822, 0.9803], ["C", "2a", 0.398, 0.8892, 0.9005], ["O", "2a", 0.0336, 0.1028, 0.5672], ["O", "2a", 0.0627, 0.3369, 0.3244], ["O", "2a", 0.193, 0.8091, 0.4615], ["O", "2a", 0.198, 0.5151, 0.6441], ["O", "2a", 0.3806, 0.3592, 0.7715], ["O", "2a", 0.4434, 0.1202, 0.4629]], "relaxed_in": "r²SCAN+rVV10", "starting_structure": "a measured one from the Crystallography Open Database"}, "values": {"magnetic_order": "ferromagnetic", "kind_of_order_is_decided_in_this_method": false, "net_moment_μB_per_formula_unit": 1.0, "magnetisation_T": 0.039, "site_moments_μB": {"N": 0.04, "Cu": 0.68, "O1": 0.04, "O4": 0.06}, "list_of_orders": [{"order": "spins opposed in all of the Cu–Cu pairs at 5.04 Å, all at 5.82 Å and none at 10.60 Å", "energy_meV_per_magnetic_atom": -0.6}, {"order": "spins opposed in all of the Cu–Cu pairs at 5.04 Å, all at 5.82 Å and all at 10.60 Å", "energy_meV_per_magnetic_atom": -0.6}, {"order": "spins opposed in half of the Cu–Cu pairs at 5.04 Å, all at 5.82 Å and half at 10.60 Å", "energy_meV_per_magnetic_atom": -0.6}, {"order": "spins opposed in none of the Cu–Cu pairs at 5.04 Å, all at 5.82 Å and all at 10.60 Å", "energy_meV_per_magnetic_atom": -0.6}, {"order": "parallel spins", "energy_meV_per_magnetic_atom": 0}]}, "ground_state": {"method": "r²SCAN+rVV10", "program": "dft", "energy_above_hull_meV_per_atom": 179}, "notes_on_the_results": {"notes": ["By their coarse meshes of k-points, the list's energies can be several meV off.", "The lowest orders that were compared lie within 1 meV per magnetic atom of each other, so in this method the crystal would order only below about 10 K, if at all, unless other pairs of spins couple more strongly.", "The magnetic order is undecided, since the lowest states are too close to rank with confidence. One of them has opposed spins and no net moment, and the values are for another.", "No state is clearly lower than this one, of those found from 11 collinear starts. The list's distances and energies, per Cu, are from rougher runs with fewer k-points, on the structure relaxed from parallel spins. With the full k-points, and relaxed only where that promised a gain, the best other state lies 0.6 meV per Cu lower. That is so slight that parallel spins are shown by convention. The gap depends on the order: in r²SCAN+rVV10 and on the same k-points, another state, with opposed spins and no net moment, has a gap that is 0.08 eV wider. The list leaves out further states, from −0.6 up."]}}